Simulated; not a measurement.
{"formula": "Nb6MoPt", "space_group": "I4/mmm", "property": "electric field gradients and quadrupole couplings", "method": {"name": "r²SCAN", "program": "dft", "known_error": "These runs use's own PAW data, which differ from the ground state's."}, "notes": ["The gradients are for atoms at rest. Vzz is the tensor's principal value of largest size. A coupling is the size of eQVzz/h, for the isotope's tabulated quadrupole moment Q (Stone, IAEA, INDC(NDS)-0833, 2021). A site's number counts its element's sites in the structure's order.", "Spin–orbit coupling is left out, which can move the gradients at and beside Pt. In our tests it moved some heavy elements' by next to nothing, and Bi's in Bi₂Se₃ by over half.", "We haven't compared a gradient at Pt with measurement, so the known error doesn't cover it."], "caution": "Some of these results are doubtful; see the notes after them.", "structure": {"cell": {"a": 4.6, "c": 13.084}, "sites": [["Nb", "4e", 0, 0, 0.2477], ["Nb", "8g", 0, 0.5, 0.1241], ["Mo", "2a", 0, 0, 0], ["Pt", "2b", 0, 0, 0.5]], "relaxed_in": "r²SCAN", "starting_structure": "a calculated one from the Alexandria database"}, "values": {"sites": {"Nb1": {"Vzz_1e21_V_per_m2": 7.31, "asymmetry": 0.0, "isotope": "93Nb", "quadrupole_coupling_size_MHz": 56.6, "highest_NQR_line_MHz": 9.43}, "Nb2": {"Vzz_1e21_V_per_m2": -1.18, "asymmetry": 0.04, "isotope": "93Nb", "quadrupole_coupling_size_MHz": 9.16, "highest_NQR_line_MHz": 1.53}, "Mo": {"Vzz_1e21_V_per_m2": -15.5, "asymmetry": 0.0, "isotope": "95Mo", "quadrupole_coupling_size_MHz": 8.25, "highest_NQR_line_MHz": 2.47}, "Pt": {"Vzz_1e21_V_per_m2": -2.15, "asymmetry": 0.0, "Vzz_axis": "along c"}}}, "ground_state": {"method": "r²SCAN", "program": "dft", "energy_above_hull_meV_per_atom": 75, "magnetic_order": "none"}, "notes_on_the_results": {"notes": ["By Löwdin's projections in the DFT code, Pt's d orbitals hold 8.75 electrons, and dxy + dx²−y² − (dxz + dyz)/2 − dz² is +0.01, with z along the axis of Vzz. These counts move charge from anions to cations, so they compare only between sites with like neighbours, and to about 0.03 electron. A positive imbalance makes Vzz more positive, but uneven p orbitals, which aren't counted, often outweigh it.", "The gradient at Pt is what is left of large parts that cancel.", "At Nb1, Nb2 and Mo, a coarser mesh of k-points may change the gradient by up to a quarter, or by 0.04 × 10²¹ V/m² where it is small."]}, "run_times": {"this_property": ["r²SCAN single point with electric field gradients (8 atoms, 3,087 k-points): 88 s on 4 vCPUs (Intel Xeon).", "r²SCAN single point with electric field gradients on a coarser k-mesh as a check (8 atoms, 1,600 k-points): 58 s on 4 vCPUs (Intel Xeon).", "r²SCAN single point (8 atoms, 800 k-points): 32 s on 4 vCPUs (Intel Xeon).", "Together these used 12 vCPU-minutes."]}}